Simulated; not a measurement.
{"step": "Rh(EtCp)(cod)* → Rh(cod)* + (EtCp)*", "covered_by": "O*, 12 in the cell, or 7.6 a nm²", "abbreviations": {"EtCp": "ethylcyclopentadienyl, C7H9", "cod": "1,5-cyclooctadiene, C8H12"}, "face": "Rh(111)", "about": "Part of a network of reactions for the thermal atomic layer deposition of Rh on itself. The slab was cut from the crystal at rev-vdW-DF2's lattice (a = 3.811 Å), and is 6.6 Å thick, with its lowest 50% of atoms held. In rev-vdW-DF2's tests of this slab with Cl, CO and an adatom, a finer k-mesh than the energies' moved an energy of adsorption by up to 0.01 eV (0.6%), a wider cell (where the site was the same) by 0.04 eV (2.1%), and more held layers by 0.06 eV (3.0%), where the percentages are of those energies' mean size. The clean slab has no moment in rev-vdW-DF2, but r²SCAN+rVV10 has a magnetic state that is 3 meV an atom lower, which isn't used.", "method": "Plane-wave PAW DFT in our DFT code. rev-vdW-DF2 made the structures and vibrations, from starts that learned potentials proposed, and r²SCAN+rVV10, optB88-vdW and RPBE are single points on those structures. optB88-vdW is close kin to rev-vdW-DF2, so their agreement shows little. RPBE has no dispersion, so it binds large fragments too weakly, to the slab and to each other. A star marks what is adsorbed. Energies are electronic, with no zero-point energy unless they say so. PET-MAD ran with D3 dispersion. The slab is Rh100, with its lowest 50 atoms held, in a cell of 1.57 nm² by 27.5 Å, with a dipole correction. Its k-mesh is 2×2 shifted for structures and 3×3 for energies, which are extrapolated from a Gaussian smearing of 0.2 eV. Each energy had a search for lower electronic states. rev-vdW-DF2's also tested for a magnet, and the other methods have spin only where it found one. In a bond or a structure the slab's atoms are marked (s) and the layer's (l), and z is from the slab's highest atom under the layer alone. Atoms count as bonded within 1.22 times the sum of their covalent radii plus 0.1 Å, and hollows of different stacking aren't told apart. Wavenumbers are with the slab held still, so by the reduced mass the stretch of a bond to one of its atoms is too low, by up to about half where that atom is much the lighter. The layer is held still too, so the stretch of a heavy atom's bond to one of its light atoms can be several times too low. The layer's copies are spectators, and whatever the equation names is added to them. Every structure has that same count, which stay whole on the slab but are arranged anew, and its energy is taken against the layer alone, as its own search arranged it, which needn't be the lowest way. What is added can squeeze the spectators into the rest of a small cell, which can cost more than on a wide face at this coverage. Only a metal atom that is added, bare or in a complex, may bond to spectators, and not if one of its ligands is their like. Any other bond to one counts as another species, and so as another step. Whether such a layer would form, or last at a process's temperature, isn't tested here. Each reactant and product is at its lowest found, in a cell of its own with the whole layer. But Rh(EtCp)(cod)* was sought by landing the free molecule, so a lower form may lie behind a barrier. A path may pass through such a form, and the values still count from the given one.", "the_layer_alone_in_rev-vdW-DF2": {"copies_by_their_bonds": {"O to 3 Rh": 12}}, "search": "The learned potential PET-MAD began 32 scans, tried tops in 128 further arrangements of the spectators, and refined the lowest. DFT tried 2 of its lowest paths, and a lower one may exist. Moves between sites, of the spectators too, are taken to be faster than the step.", "known_errors": ["Against 15 barriers of small molecules on Ru, Rh, Ir and NiAl, derived from measurements (three are those of functionals that match molecular beams, one of them RPBE), the mean absolute error was 0.41 eV (46% of the mean size) in rev-vdW-DF2, 0.50 (55%) in r²SCAN+rVV10, 0.35 (39%) in optB88-vdW and 0.16 (18%) in RPBE. On average rev-vdW-DF2 put the 7 from the gas 0.56 eV (77%) too low, the 5 splittings on the surface 0.29 eV (31%) too low and the 3 recombinations 0.28 eV (22%) too high. In rev-vdW-DF2, 29 differences between them of over 0.2 eV (0.87 on average) were 58% off, and 86% had the right sign. So rev-vdW-DF2 missed our pass mark (0.2 eV and 25%, with differences under 50% off and 85% right in sign). RPBE met it. Trends between faces are barely tested. No measured case had a halogen, a precursor or a large ligand, or was on Mo or a silicide.", "In all 26 whole reactions that were checked against tabulated enthalpies (of metal halides, carbonyls and RuO₄), all four methods put the way from the gaseous precursor to the film too far uphill, by a mean 1.6 to 1.9 eV a molecule (47% to 57% of the mean size). Their spread doesn't show this error, and how it's shared among the steps is unknown.", "That check is of clean faces. Among spectators only two values were checked, water's binding among O on Ru and CO's barrier to burning among O on Rh (with 0.44 of a layer, against the measured 0.5), and the mean absolute error was 0.18 eV (20% of the mean size) in rev-vdW-DF2, 0.33 (37%) in r²SCAN+rVV10, 0.18 (21%) in optB88-vdW and 0.27 (30%) in RPBE. These are too few for a pass.", "A lower arrangement may exist. A fragment that is no step's reactant has seldom had such a start.", "It found one for 1 of the 2 that had none.", "In 14 random cases with no spin in the narrower cells, VASP's r²SCAN+rVV10 gave the saddles' heights over their two ends within 0.008 eV of this program's on average (1.0% of their mean size), and 0.04 eV at worst."], "outcome": "The top is a saddle that was converged on DFT's forces, with a negative curvature along its mode. DFT relaxations from its two sides gave the structures before and after it. Those could stop at 0.05 eV/Å, so either may be a shelf and no true minimum. The saddle's mode hardly changes the reacting Rh–C distance, so it's mainly another motion, such as a turn, a slide or an approach to the slab.", "top_above_the_reactants_eV": {"covered": {"rev-vdW-DF2": 1.25, "r²SCAN+rVV10": 0.96, "optB88-vdW": 1.42, "RPBE": 2.0, "range": "1.04 eV, 74% of their mean size (0.46 eV without RPBE)"}}, "top_above_the_free_molecule_eV": {"covered": {"rev-vdW-DF2": -0.1, "r²SCAN+rVV10": -0.6, "optB88-vdW": -0.24, "RPBE": 2.1, "range": "2.70 eV, 355% of their mean size (0.50 eV without RPBE)", "signs": "differ, but only by RPBE's"}}, "rates": {"about": "By transition-state theory, at kT/h over the highest in free energy of the top and the two sides, with no tunnelling, diffusion or count of equivalent paths. Where two fragments meet, a constant is per site, and is to be multiplied by both coverages. The adsorbate's atoms vibrate harmonically on a rigid slab, with imaginary modes and those under 50 cm⁻¹ raised to that, which understates the entropy of what is loosely bound. They leave out the layer's own vibrations and the entropy of its arrangements. The products apart have no energy here, so no rise to them is counted.", "°C": [200, 300, 400], "forward": {"rev-vdW-DF2_zero_point_change_to_the_top_eV": -0.07, "rev-vdW-DF2_prefactor_over_the_top_at_300_°C_per_s": "5.1e+11", "log10_rate_constant_per_s": {"rev-vdW-DF2": [-0.9, 1.4, 2.9], "r²SCAN+rVV10": [2.2, 3.9, 5.1], "optB88-vdW": [-2.7, -0.2, 1.6], "RPBE": [-8.9, -5.3, -2.7], "range": [11.1, 9.2, 7.8], "range_without_RPBE": [4.9, 4.1, 3.5]}}, "from_the_gas": {"about": "Of an ideal gas that is trapped at every collision, and then either leaves or takes this step, on 15 sites a nm². It assumes a free way to where the path begins, which may be a ready hole in the layer, so the real chance may be orders of magnitude lower.", "collisions_per_site_and_s_at_10_Pa": [4600.0, 4200.0, 3900.0], "log10_chance_per_collision_if_the_way_in_is_free": {"rev-vdW-DF2": [-4.8, -4.9, -4.9], "r²SCAN+rVV10": [-0.1, -0.6, -1.2], "optB88-vdW": [-3.4, -3.7, -3.9], "RPBE": [-28.3, -24.3, -21.4], "range": [28.2, 23.7, 20.2], "range_without_RPBE": [4.7, 4.3, 3.7]}}}, "in_rev-vdW-DF2": {"apart": {"Rh(EtCp)(cod)*": "it lies clear of the slab"}, "along_the_path": {"before": {"eV_against_the_top_on_the_structures_mesh": -0.41, "parting_Rh1–C14_Å": 2.35, "bonded": "C to 1 Rh (×2)"}, "top": {"eV_against_the_top_on_the_structures_mesh": 0.0, "parting_Rh1–C14_Å": 2.26, "bonded": "C to 1 Rh (×5)"}, "after": {"eV_against_the_top_on_the_structures_mesh": -2.16, "parting_Rh1–C14_Å": 4.12, "bonded": "Rh to 3 Rh; C to 1 Rh (×5); Rh to a spectator's O"}}, "at_the_top": {"bonds_to_the_slab_Å": {"C9–Rh(s)": [2.23], "C10–Rh(s)": [2.22], "C12–Rh(s)": [2.27], "C14–Rh(s)": [2.13], "C16–Rh(s)": [2.27]}, "own_bonds_Å": {"C2–C6": 1.54, "C6–C9": 1.51, "C9–C10": 1.48, "C10–C12": 1.43, "Rh1–C14": 2.26, "C12–C14": 1.47, "Rh1–C16": 2.45, "C9–C16": 1.45, "C14–C16": 1.48, "Rh1–C18": 2.09, "Rh1–C20": 2.14, "C18–C20": 1.42, "C20–C22": 1.52, "C22–C25": 1.54, "Rh1–C28": 2.09, "C25–C28": 1.51, "Rh1–C30": 2.11, "C28–C30": 1.43, "C30–C32": 1.52, "C18–C35": 1.51, "C32–C35": 1.54}, "bader_charge_e": 0.46, "bader_charges_e": {"Rh1": 0.45, "C2": 0.02, "C6": 0.06, "C9": -0.06, "C10": -0.09, "C12": -0.12, "C14": -0.2, "C16": -0.18, "C18": -0.06, "C20": -0.09, "C22": 0.06, "C25": 0.06, "C28": -0.07, "C30": -0.07, "C32": 0.05, "C35": 0.05}, "work_function_eV": {"the_layer_alone": 6.37, "with_it": 4.2}, "wavenumbers_cm-1": "47i 23 31 43 57 72 82 94 106 127 158 168 178 192 217 236 261 298 327 331 361 378 384 421 451 472 489 537 555 588 617 662 672 706 760 769 776 784 788 806 812 822 834 860 873 879 882 927 929 946 949 963 977 989 992 1009 1021 1026 1057 1068 1141 1144 1156 1168 1168 1197 1213 1223 1224 1255 1281 1286 1289 1298 1316 1322 1324 1347 1350 1359 1379 1411 1415 1423 1431 1438 1442 1443 1444 1465 2889 2904 2911 2950 2952 2956 2958 2965 2970 2979 2986 2993 2996 2997 3003 3009 3019 3027 3057 3089 3102", "to_the_nearest_spectators_Å": ["H8–O(l) 2.28", "H31–O(l) 2.69", "H17–O(l) 2.71"], "structure_Å": "Rh1 0.00 0.00 4.10; C2 -3.37 -0.99 4.38; H3 -2.51 -0.45 4.84; H4 -3.17 -2.07 4.47; H5 -4.27 -0.76 4.97; C6 -3.56 -0.58 2.91; H7 -3.89 0.47 2.85; H8 -4.35 -1.20 2.48; C9 -2.27 -0.74 2.14; C10 -1.54 -2.03 2.08; H11 -1.96 -2.96 2.47; C12 -0.13 -1.75 2.02; H13 0.66 -2.45 2.29; C14 0.06 -0.30 1.86; H15 1.00 0.23 2.07; C16 -1.28 0.31 2.04; H17 -1.46 1.36 2.25; C18 0.10 1.94 4.86; H19 -0.65 2.54 4.33; C20 -0.35 1.09 5.91; H21 -1.43 1.10 6.10; C22 0.52 0.65 7.07; H23 1.29 1.41 7.26; H24 -0.09 0.60 7.99; C25 1.16 -0.72 6.79; H26 0.47 -1.51 7.12; H27 2.09 -0.86 7.38; C28 1.42 -0.93 5.32; H29 1.46 -1.98 5.01; C30 2.08 0.00 4.46; H31 2.57 -0.42 3.57; C32 2.59 1.36 4.89; H33 3.48 1.62 4.30; H34 2.92 1.32 5.94; C35 1.52 2.46 4.70; H36 1.69 3.31 5.38; H37 1.60 2.87 3.68; Rh(s) -2.24 -0.05 0.02; Rh(s) -0.90 -2.37 -0.02; Rh(s) 0.46 -0.09 -0.22; O(l) -4.82 -3.03 1.19; O(l) 3.03 -1.52 1.16; O(l) 0.52 2.88 1.19"}}, "notes": ["Rh(EtCp)(cod)* is bound differently on the clean face (C to 1 Rh (×2)), so the two faces' values are of unlike states.", "The clean face's top is no saddle.", "In RPBE the reactant lies above the free molecule at this structure, so barriers and rates from that state mean little there."], "doubts": ["The barrier to getting through the layer from the gas has no estimate here, and may be what limits this step.", "Some of these results are doubtful; see the notes after them."], "notes_on_the_results": {"doubts": ["Rh(EtCp)(cod)* has no bond to the surface, but a Bader charge of +0.60 e in rev-vdW-DF2. The energy of such a transfer of charge depends on the cell's area, and these functionals tend to overstate it."]}, "run_times": ["a search for a fragment's layers with the learned potential PET-MAD (133 atoms): 1,316 s on 16 vCPUs (AMD EPYC).", "anneals by molecular dynamics, and relaxations with a learned potential, and not DFT (112 atoms): 91 s on one shared H100.", "relaxations with a learned potential, and not DFT (112 atoms): 1 s on one shared H100.", "rev-vdW-DF2 relaxation of a slab in our DFT code, 5 runs (112 atoms): 83 to 155 s each on 16 vCPUs (AMD EPYC).", "rev-vdW-DF2 single point on a slab in our DFT code, with a search for lower electronic states, 4 runs (112 to 149 atoms): 72 to 1,924 s each on 16 vCPUs (AMD EPYC).", "a search for a fragment's poses with the learned potential PET-MAD (137 atoms): 1,999 s on 16 vCPUs (Intel Xeon).", "a search for a step's saddles with the learned potential PET-MAD, 2 runs (137 to 149 atoms): 4,645 to 4,870 s each on 16 vCPUs (Intel Xeon).", "a search for a fragment's poses among spectators with the learned potential PET-MAD (149 atoms): 490 s on 16 vCPUs (AMD EPYC).", "rev-vdW-DF2 search for a saddle and its ends in our DFT code, with the learned potential PET-MAD choosing the steps (149 atoms): 12,497 s on 16 vCPUs (Intel Xeon).", "r²SCAN+rVV10 single point on a slab in our DFT code, with a search for lower electronic states, 2 runs (112 to 149 atoms): 408 to 877 s each on 16 vCPUs (AMD EPYC, Intel Xeon).", "optB88-vdW single point on a slab in our DFT code, with a search for lower electronic states, 2 runs (112 to 149 atoms): 104 to 652 s each on 16 vCPUs (AMD EPYC, Intel Xeon).", "RPBE single point on a slab in our DFT code, with a search for lower electronic states, 2 runs (112 to 149 atoms): 100 to 137 s each on 16 vCPUs (AMD EPYC).", "rev-vdW-DF2 force constants of an adsorbate by finite differences in our DFT code, 7 runs (149 atoms): 1,366 to 4,917 s each on 16 vCPUs (AMD EPYC, Intel Xeon)."]}